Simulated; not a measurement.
{"property": "core-level binding energies and their shifts (XPS)", "surface": "bare Ge(100), with buckled dimers (p(2×2))", "species": "What this step leaves on the surface.", "step": "Further dissociation, on bare Ge(100), with buckled dimers (p(2×2)): first InMe₃ dissociates at its bond to Me; and in this step the fragment gives Me to the face", "equation": "InMe₂* → InMe* + Me*", "notation": "A star marks what is bound to the surface. Me is methyl.", "molecules": ["InMe₃, trimethylindium (TMIn)"], "structure_from": "r²SCAN+rVV10 in our DFT code relaxed it, after a search with a learned potential. In that functional the step's energy is -1.08 eV, where a negative one is downhill. That doesn't show that the step occurs, and the product may have lower forms.", "series": ["Core levels after a step on several surfaces: first InMe₃ dissociates at its bond to Me; and in this step the fragment gives Me to the face, changing the surface", "Core levels after a step on bare Ge(100), with buckled dimers (p(2×2)): first MMe₃ dissociates at its bond to Me; and in this step the fragment gives Me to the face, changing the central atom M", "Core levels after a step on bare Ge(100), with buckled dimers (p(2×2)): InMe₃ loses one Me after another, the first as it arrives from the gas, changing the number of ligands already lost"], "slab": "The slab was cut from the bulk crystal, with 7 atomic layers and an H-capped back. The lowest 2 layers and their H are held. Here its cell has 56 Ge, 25 H, In and 3 C in all, on 1.28 nm², which makes 0.78 of the added species per nm². The p(2×2) buckling stands in for the real face's closely related c(4×2).", "definition": "A binding energy is the energy that takes one electron out of that atom's core shell, with the other electrons relaxed and the nuclei held, as in the main line of an X-ray photoelectron spectrum (XPS). It counts from the clean face's vacuum level, with the substrate's own lines held where they are on the clean face, as spectra are aligned in practice. A measured spectrum counts from the sample's Fermi level, and so lies several eV lower, so it's the distances between the lines here, the substrate's included, that compare with one. A shift is this line less the other, so that a positive one is a higher binding energy. Its initial-state part is the change in the depth of the shell's Kohn–Sham level without a hole, and its final-state part is the rest, which is negative where the hole is better screened. Satellites, multiplets and vibrations are left out.", "method": "Plane-wave PAW DFT in VASP 6.6.1, in r²SCAN, HSE06 and PBEsol, all on that one structure, with a cutoff of 450 eV, real-space projectors, Gaussian smearing of 0.05 eV, a shifted 2×2 mesh, and the Coulomb kernel cut off across the vacuum. The PAW files are Ge_d, H, In_d and C. Each energy is the difference of two self-consistent total energies, with and without the hole (ΔSCF). The hole is spherical and has no spin, and the rest of the core is frozen. The runs have no spin. The electron leaves the slab. Our own classical correction turns the thin slab, with a hole in every cell, into a thick solid with one hole. It treats the hole as a charge in a layered dielectric (after Komsa and Pasquarello, Phys. Rev. Lett. 110, 095505, 2013), whose permittivity is the slab's own answer to a field in r²SCAN. With a hole the bands' fillings are held, with few or no empty bands, so VASP's warnings of too few bands and of their order are expected. The energy is minimised until a step gains under 3 meV, or for at most 16 steps (twice, if those still gain over 30), in PBEsol from the ground state's orbitals, and then in each other functional from the last one's. That aims at the state which grows out of the ground state, though where the hole pulls an empty level down, electrons can drift into it. Ge's 3d shell is in the valence, so a hole in its 3p shell stands in for one in 3d. HSE06 took one point of that mesh, plus r²SCAN's change from there to the whole mesh. Charges are Bader's, from critic2, and count the hole's own. They're only a rough guide to a shift, since a hole makes its atom's basin swell, and the border between two atoms of one element moves easily. So a species' gain of Bader electrons overstates what the hole draws from the slab, most of all where its atom is bonded to the surface. A bond here is a distance within about 0.4 Å of the sum of two covalent radii.", "scale": "The calculation gives only differences, so each functional is made to match one measured line of each element, which no shift depends on: In 3d5/2 at 443.9 eV from the Fermi level in indium (as given by the X-Ray Data Booklet), with HSE06 made to match r²SCAN on InMe3 gas instead; C 1s at 290.84 eV in CH4 gas (as given by Wang and Chong, 2025); Ge 3d5/2 at 36.85 eV in GeH4 gas (our estimate from the unresolved doublet's 36.9 eV in Perry and Jolly, 1973, on a later calibration). ", "known_errors": "Our lab check was on bare and ended faces of Si, Ge, diamond and SiC, small organic molecules on Si and Ge, and bare III–V faces. r²SCAN missed 31 measured shifts between two lines of one element in one sample by 0.12 eV on average, or 25% of their mean size (HSE06 by 0.12 eV and PBEsol by 0.14 eV), and by 0.6 at most, and had the right sign in 24 of the 25 of 0.2 eV or more. It missed 6 distances between lines of unlike elements by 0.17 eV on average, or 0.06% (HSE06 by 0.16 eV and PBEsol by 0.24 eV), and by 0.3 at most. In a change of those from one species or surface to another it missed by 0.23 eV, or 25% of the changes' mean size. That met our own marks. It had no case like this one, with such a species on this sort of substrate, so these values' errors may be larger. The scale of In is set in a metallic crystal, and carries over to other materials less well. On such scales r²SCAN's binding energies of gases were off from measurements by -0.1 to +0.1 eV for Sn, -1.2 to -0.3 eV for Ti, -1.1 to -0.3 eV for Cr, +0.3 to +0.4 eV for Fe and +0.2 to +0.9 eV for Co (at most 0.3%), and no other element was tested. A distance between such a line and another element's has that error too, and shifts between like compounds should be surer. On the molecules by which we chose the PAW files, r²SCAN's shifts differed on average from those of all-electron PySCF, whose whole core relaxes, by 0.04 eV for In (2%; 3 molecules; 0.08 eV in the final-state part alone), 0.05 eV for C (1%; 10 molecules; 0.03 eV in the final-state part alone) and 0.04 eV for Ge (1%; 5 molecules; 0.10 eV in the final-state part alone). In tests on a few insulators and semiconductors, a line moved by 0.03 eV on average and 0.16 at most with the holes twice as far apart, at the same coverage (21 holes, in PBEsol); by 0.03 eV on average and 0.10 at most with a thicker slab (9 holes, in PBEsol); by 0.01 eV on average and 0.08 at most with a finer k-mesh (15 holes, in PBEsol); by 0.03 eV on average and 0.13 at most with a cutoff of 600 eV and exact projectors (9 holes, in r²SCAN). No shift of a surface species from a free molecule was checked against measurements, and such a one also has the error of the face's vacuum level. The lines are for this coverage, and include the field of the species in the other cells. In three PBEsol tests outside metals, a quarter of the coverage moved a line by 0.14 to 0.37 eV, or 14 to 27% of the species' change to the vacuum level. A line also depends on its structure: bonds 0.02 Å shorter moved one molecule's Hf 4f by 0.22 eV.", "substrate": {"about": "Its own lines are of a hole on one atom near the clean slab's middle, which is only 4 Å under its outermost atoms, moved by their initial-state shifts to the mean of that element's atoms there.", "binding_energy_eV": {"Ge 3d5/2": {"r²SCAN": 33.8, "HSE06": 33.82, "PBEsol": 33.82}}, "standard_deviation_of_those_atoms'_levels_in_r²SCAN_eV": {"Ge": 0.07}, "electronic_permittivity_in_the_slab's_middle_in_r²SCAN": 17.2, "change_of_the_vacuum_level_from_the_clean_face's_in_r²SCAN_eV": -0.57}, "lines": [{"line": "In 3d5/2", "atom": "In1", "which_is": "In in CH3In, bonded to C, and to 2 Ge of the surface", "atoms_like_it_with_itself": 1, "bond_lengths_ang": {"C": [2.17], "surface Ge": [2.68, 2.69]}, "height_over_the_clean_face's_outermost_heavy_atom_ang": 1.2, "binding_energy_eV": {"r²SCAN": 449.03, "HSE06": 449.05, "PBEsol": 448.92}, "shifts": [{"from": "free InMe3's In bonded to 3 C", "eV": {"r²SCAN": -1.46, "HSE06": -1.44, "PBEsol": -1.59}, "initial-state_part_in_r²SCAN_eV": 1.32, "final-state_part_in_r²SCAN_eV": -2.78}], "in_r²SCAN": {"bader_charge_without_and_with_the_hole_e": [0.71, 0.79], "species'_gain_of_bader_electrons_with_the_hole": 0.74, "correction_for_the_hole's_images_already_included_eV": 2.28}}, {"line": "C 1s", "atom": "C2", "which_is": "C in CH3, bonded to 3 H, and to Ge of the surface", "atoms_like_it_with_itself": 2, "bond_lengths_ang": {"H": [1.09, 1.09, 1.09], "surface Ge": [1.97]}, "height_over_the_clean_face's_outermost_heavy_atom_ang": 1.4, "binding_energy_eV": {"r²SCAN": 288.64, "HSE06": 288.62, "PBEsol": 288.64}, "shifts": [{"from": "free InMe3's C bonded to 3 H and In", "eV": {"r²SCAN": -0.71, "HSE06": -0.76, "PBEsol": -0.84}, "initial-state_part_in_r²SCAN_eV": 1.11, "final-state_part_in_r²SCAN_eV": -1.82}], "in_r²SCAN": {"bader_charge_without_and_with_the_hole_e": [-0.27, -1.2], "species'_gain_of_bader_electrons_with_the_hole": 0.4, "range_of_the_like_atoms'_initial-state_shifts_from_this_one_eV": [0.0, 0.14], "correction_for_the_hole's_images_already_included_eV": 2.47}}, {"line": "C 1s", "atom": "C3", "which_is": "C in CH3In, bonded to 3 H and In", "atoms_like_it_with_itself": 1, "bond_lengths_ang": {"H": [1.09, 1.09, 1.09], "In": [2.17]}, "height_over_the_clean_face's_outermost_heavy_atom_ang": 2.3, "binding_energy_eV": {"r²SCAN": 288.22, "HSE06": 288.24, "PBEsol": 288.25}, "shifts": [{"from": "free InMe3's C bonded to 3 H and In", "eV": {"r²SCAN": -1.13, "HSE06": -1.15, "PBEsol": -1.22}, "initial-state_part_in_r²SCAN_eV": 1.01, "final-state_part_in_r²SCAN_eV": -2.14}], "in_r²SCAN": {"bader_charge_without_and_with_the_hole_e": [-0.39, -1.19], "species'_gain_of_bader_electrons_with_the_hole": 0.47, "correction_for_the_hole's_images_already_included_eV": 2.58}}, {"line": "Ge 3d5/2", "atom": "Ge4", "which_is": "surface Ge bonded to 3 Ge, and to In of the species", "atoms_like_it_with_itself": 2, "bond_lengths_ang": {"Ge": [2.49, 2.5, 2.52], "species In": [2.69]}, "height_over_the_clean_face's_outermost_heavy_atom_ang": -0.3, "binding_energy_eV": {"r²SCAN": 33.51, "HSE06": 33.56, "PBEsol": 33.56}, "shifts": [{"from": "the substrate's own line", "eV": {"r²SCAN": -0.29, "HSE06": -0.26, "PBEsol": -0.27}, "initial-state_part_in_r²SCAN_eV": -0.25, "final-state_part_in_r²SCAN_eV": -0.04}], "in_r²SCAN": {"bader_charge_without_and_with_the_hole_e": [-0.17, -0.47], "correction_for_the_hole's_images_already_included_eV": 2.25}}, {"line": "Ge 3d5/2", "atom": "Ge5", "which_is": "surface Ge bonded to 3 Ge, and to C of the species", "atoms_like_it_with_itself": 2, "bond_lengths_ang": {"Ge": [2.44, 2.46, 2.52], "species C": [1.97]}, "height_over_the_clean_face's_outermost_heavy_atom_ang": -0.4, "binding_energy_eV": {"r²SCAN": 33.79, "HSE06": 33.82, "PBEsol": 33.8}, "shifts": [{"from": "the substrate's own line", "eV": {"r²SCAN": -0.01, "HSE06": 0.0, "PBEsol": -0.02}, "initial-state_part_in_r²SCAN_eV": -0.17, "final-state_part_in_r²SCAN_eV": 0.16}], "in_r²SCAN": {"bader_charge_without_and_with_the_hole_e": [0.39, 0.07], "range_of_the_like_atoms'_initial-state_shifts_from_this_one_eV": [0.0, 0.16], "correction_for_the_hole's_images_already_included_eV": 2.26}}], "agreement_of_the_functionals": {"shifts_whose_sign_they_agree_on": 4, "shifts_whose_sign_they_disagree_on": 0, "other_shifts_within_0.1_eV_of_zero_in_one_or_more": 1, "their_mean_span": "0.08 eV, or 11% of the shifts' mean size"}, "clean_face's_top_atoms'_binding_energies_in_r²SCAN_eV": ["Ge bonded to 3 Ge, 0.0 Å deep: 33.29", "Ge bonded to 4 Ge, 1.6 Å deep: 33.65", "Ge bonded to 3 Ge, 0.8 Å deep: 33.86"], "structure": {"about": "In Å, with z along the outward normal. The atoms with lines are numbered, and the rest of the species and the slab's nearest atoms follow.", "cell_ang": [[11.313, 0.0, 0.0], [0.0, 11.313, 0.0], [0.0, 0.0, 23.0]], "atoms": ["In1 0.00 0.00 0.00", "C2 4.51 -1.62 0.19", "C3 -1.19 1.51 1.02", "Ge4 2.13 0.56 -1.55", "Ge5 4.01 -1.11 -1.64", "H 5.23 -2.44 0.16", "H 3.63 -1.93 0.76", "H 4.97 -0.76 0.69", "C 1.63 -4.43 0.20", "H 2.42 -5.18 0.15", "H 0.75 -4.87 0.67", "H 1.97 -3.58 0.78", "H -2.17 1.12 1.28", "H -0.66 1.83 1.92", "H -1.29 2.35 0.34", "Ge 1.16 -3.85 -1.63", "Ge 3.04 -2.96 -2.91", "Ge 5.88 -0.06 -2.84", "Ge 0.39 -0.33 -3.11", "Ge 3.07 2.51 -2.80", "Ge -0.59 -2.05 -1.62", "Ge 6.90 1.60 -1.25", "Ge 9.41 4.74 -2.04", "Ge 8.61 2.57 -2.83"]}, "run_times": ["the ground state of a slab in VASP, in PBEsol and then r²SCAN, with its answer to a field (85 atoms): 1,108 s on 16 vCPUs (AMD EPYC).", "the ground state of a slab in VASP, in PBEsol and then r²SCAN and then HSE06 (85 atoms): 1,864 s on 16 vCPUs (Intel Xeon).", "a core hole of a slab in VASP, in PBEsol and then r²SCAN, 5 runs (85 atoms): 490 to 658 s each on 16 vCPUs (AMD EPYC, Intel Xeon).", "a core hole of a slab in VASP, in PBEsol and then r²SCAN and then HSE06, 5 runs (85 atoms): 1,463 to 2,390 s each on 16 vCPUs (AMD EPYC, Intel Xeon)."]}